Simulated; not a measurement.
{"formula": "GaS", "space_group": "P6_3/mmc", "property": "Seebeck coefficient against doping and temperature", "of": {"carriers": "holes"}, "method": {"name": "Boltzmann equation at a constant relaxation time, on HSE06's bands with spin–orbit coupling, as our own script fitted them to its levels and r²SCAN's", "program": "The DFT code and BoltzTraP2 26.3.1", "known_error": "In our only tests with gaps over 1 eV in r²SCAN, on three oxides and TiCoSb, whose gaps reach 2.2 eV, it fell short of all 14 measured coefficients, typically by a third. Our checks add no k-points between the lines that a note describes, so a value can occasionally be off by several times what they show, above all where many bands cross near an edge, as in a supercell."}, "notes": ["Each mass is that of one parabolic band with as many holes and the same conductivity or Seebeck coefficient.", "The values without an axis are for grains of all orientations side by side.", "While one sign of carrier conducts, the coefficient depends on how the relaxation time changes with energy, and not on its length. The second set of values has scattering in proportion to the density of states, which in doped crystals missed measurements by more, nearly always falling short, and sometimes had the wrong sign.", "The highest power factor is sought among the dopings of 10¹⁷ to 10²¹ per cm³ that give the coefficient the carriers' own sign, and leave the Fermi level within 0.5 eV of the gap.", "Doping only moves the Fermi level in the static crystal's bands, which is crude at 10²¹ per cm³. Phonon drag and polarons are left out, and whether the crystal can be so doped or so heated isn't calculated.", "The remaining notes are on the crystal's structure and ground state.", "The gap in r²SCAN+rVV10 is typically 20 to 30% too narrow, by our tests."], "values": {"net_doping_per_cm3": [1e+18, 1e+19, 1e+20, 1e+21], "seebeck_coefficient_microvolt_per_K": {"300 K": [496, 299, 122, 28], "600 K": [582, 384, 194, 58], "900 K": [632, 434, 240, 82]}, "seebeck_coefficient_with_scattering_by_density_of_states_microvolt_per_K": {"300 K": [456, 261, 91, null], "600 K": [540, 343, 156, 33], "900 K": [589, 391, 199, 50]}, "seebeck_coefficient_by_axis_microvolt_per_K": {"a": {"300 K": [514, 318, 139, 36], "600 K": [605, 407, 216, 70], "900 K": [658, 460, 266, 101]}, "c": {"300 K": [492, 296, 119, 25], "600 K": [577, 379, 189, 54], "900 K": [625, 427, 234, 76]}}, "conductivity_over_relaxation_time_1e18_per_ohm_m_s": {"300 K": [0.053, 0.53, 5.0, 37], "600 K": [0.049, 0.49, 4.7, 38], "900 K": [0.046, 0.46, 4.5, 38]}, "conductivity_over_relaxation_time_by_axis_1e18_per_ohm_m_s": {"a": {"300 K": [0.011, 0.12, 1.2, 15], "600 K": [0.012, 0.13, 1.3, 15], "900 K": [0.013, 0.13, 1.3, 15]}, "c": {"300 K": [0.14, 1.4, 12, 83], "600 K": [0.12, 1.2, 12, 86], "900 K": [0.11, 1.1, 11, 84]}}, "fermi_level_below_the_valence_band_top_eV": {"300 K": [-0.09, -0.02, 0.06, 0.33], "600 K": [-0.23, -0.11, 0.03, 0.32], "900 K": [-0.39, -0.21, -0.01, 0.31]}, "conductivity_mass_in_electron_masses": {"300 K": [0.53, 0.53, 0.57, 0.75], "600 K": [0.58, 0.58, 0.6, 0.74], "900 K": [0.62, 0.62, 0.63, 0.74]}, "seebeck_mass_in_electron_masses": {"300 K": [1.0, 1.0, 0.99, 0.93], "600 K": [0.99, 0.99, 0.98, 0.98], "900 K": [0.97, 0.97, 0.97, 0.96]}, "highest_power_factor_over_relaxation_time_1e10_W_per_m_K2_s": {"300 K": 7.6, "600 K": 19, "900 K": 31}, "doping_at_that_power_factor_per_cm3": {"300 K": 7e+19, "600 K": 2e+20, "900 K": 3e+20}, "seebeck_coefficient_at_that_power_factor_microvolt_per_K": {"300 K": 145, "600 K": 148, "900 K": 151}, "gap_of_these_bands_eV": 2.39}, "structure": {"cell": {"a": 3.581, "c": 15.507}, "sites": [["Ga", "4e", 0, 0, 0.1714], ["S", "4f", "1/3", "2/3", 0.1024]], "relaxed_in": "r²SCAN+rVV10", "starting_structure": "a calculated one from the Materials Project"}, "ground_state": {"method": "r²SCAN+rVV10", "program": "dft", "energy_above_hull_meV_per_atom": 0, "magnetic_order": "none"}, "notes_on_the_results": {"notes": ["The bands are r²SCAN's, corrected by a fit to HSE06's own levels at 40 k-points. Near the edges the fit misses a point that is left out of it by about 4 meV, on average.", "The bands have a gap of 2.39 eV, against a gap of 1.94 eV in r²SCAN with spin–orbit coupling.", "The sums count the calculated bands' states within 1.2 eV of the band edges, with BoltzTraP2's limit on the Fermi function's argument (fd._FD_XMAX) set to 60. For the second set, our script finds the mean squared velocity at each energy in bins of 0.005 meV, on up to eight randomly shifted k-meshes.", "BoltzTraP2 interpolated the bands from 319 k-points that symmetry leaves distinct, and misses further points near the edges by about 1 meV. The crystal's lattice planes lie up to 15.5 Å apart, so each k-point near a band edge was put on a line of 12 across the zone, at right angles to those planes. As a check, the sums were repeated with lines of half as many, and with a Fourier series that is smoother from one line to the next, each time with other random shifts. That changes the given tables of Seebeck coefficients and conductivities by 5% or less, with a coefficient's size taken as at least 86 μV/K and at most 500. Any that it changes by over 5%, or doesn't give, is null, as is an axis's coefficient wherever its conductivity is. So is any mass or power factor that rests on one, or itself changes by over 10%, or whose best doping isn't settled."]}, "run_times": {"this_property": ["r²SCAN single point, 2 runs (8 atoms): 2 s (98 k-points) and 3 s (363 k-points) on 4 vCPUs (AMD EPYC).", "r²SCAN single point with band energies, 4 runs (8 atoms, 98 k-points): from 2 s (bands at 17 k-points) to 4 s (bands at 53 k-points) on 4 vCPUs (AMD EPYC), summing to 10 s.", "r²SCAN+SOC single point with band energies, 5 runs (8 atoms, 98 k-points): from 32 s (bands at 32 k-points) to 79 s (bands at 100 k-points) on 16 vCPUs, summing to 4.7 min.", "r²SCAN+SOC single point with band energies, 2 runs (8 atoms, 98 k-points): 48 s (bands at 4 k-points) and 53 s (bands at 10 k-points) on 4 vCPUs (Intel Xeon).", "Gaussian-process model of a hybrid's correction to the bands, 3 runs: 1 to 2 s each on 4 vCPUs (AMD EPYC), summing to 4 s.", "HSE06+SOC single point with band energies, 2 runs (8 atoms, 50 k-points, light settings): 3.4 min (bands at 12 k-points) and 4.2 min (bands at 18 k-points) on 16 vCPUs (AMD EPYC).", "BoltzTraP2, band interpolation and Boltzmann transport, 3 runs (8 atoms, 6 bands): from 6 s (319 irreducible k-points) to 7 s (253 irreducible k-points) on 4 vCPUs (AMD EPYC), summing to 20 s.", "Together these used 3.4 vCPU-hours."]}}